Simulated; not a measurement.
{"formula": "MgGaCrS4", "space_group": "Imma", "property": "refractive index and optical absorption", "method": {"name": "r²SCAN by independent particles, moved to HSE06's gap, without excitons, local fields, phonons or spin–orbit coupling", "program": "dft", "known_error": "We have no test on magnets, and in our tests on 54 other crystals with direct gaps over 1.2 eV, it missed the refractive index measured below the gap by 3% on average."}, "notes": ["In a magnet one shift for all transitions is crude, and those within an ion's own shell, which colour many such crystals, are missing.", "HSE06 can open a false gap in a magnetic chalcogenide, pnictide or intermetallic compound of V, Cr, Fe, Co or Ni that is really a metal, or make a real gap far too wide: in one of our tests three times the measured one.", "The onsets share the error of HSE06's gap. In our tests on 44 magnetic insulators of 3d metals, HSE06 missed the measured gap, mostly an edge of absorption, by 0.7 eV on average, and was usually too wide.", "The remaining notes are on the crystal's structure and ground state.", "r²SCAN can choose the wrong magnetic order, or give one to a crystal that really has none."], "caution": "The crystal's structure or ground state is in some doubt; see the notes after the results.", "values": {"refractive_index_at_long_wavelengths": 2.56, "electronic_permittivity": 6.57, "refractive_index_at_589_nm": 2.76, "refractive_index_at_589_nm_by_polarisation": {"along a": 2.73, "along b": 2.8, "along c": 2.76}, "birefringence_at_long_wavelengths": 0.052, "birefringence_at_589_nm": 0.069, "abbe_number": null, "onset_of_direct_absorption_at_1_per_μm_eV": 2.83, "onset_above_band_gap_eV": 0.55, "onset_of_direct_absorption_at_10_per_μm_eV": 3.15, "direct_absorption_at_589_nm_per_μm": 0, "efficiency_of_an_ideal_solar_cell_0.5_μm_thick_by_direct_absorption_percent": 5.8}, "structure": {"cell": {"a": 7.219, "b": 7.23, "c": 10.283}, "sites": [["Mg", "4e", 0, 0.25, 0.6262], ["Ga", "4c", 0.25, 0.25, 0.25], ["Cr", "4a", 0, 0, 0], ["S", "8h", 0, 0.0209, 0.2353], ["S", "8i", 0.2248, 0.25, 0.0103]], "relaxed_in": "r²SCAN", "starting_structure": "a calculated one from the Alexandria database"}, "ground_state": {"method": "r²SCAN", "program": "dft", "energy_above_hull_meV_per_atom": 60, "magnetic_order": "antiferromagnetic"}, "notes_on_the_results": {"notes": ["Every transition is moved up by 0.64 eV, which makes the least direct gap 2.34 eV, as in HSE06. The band gap in HSE06 is 2.28 eV, and without phonons nothing is absorbed between the two.", "The transition across r²SCAN's least direct gap is forbidden or nearly so: its Kane energy 2|p|²/m is under 0.01 eV. The first transition at that point whose mean Kane energy is 1 eV or more lies 0.50 eV higher.", "Direct absorption that is under 1 per μm, but can still matter in a thick piece, begins at the least direct gap of 2.34 eV.", "The polarisations' onsets lie close together: their spread, from where one reaches 1 per μm to where all do, is 0.02 eV.", "Up to 9 eV, the mean ε₂, smoothed, has peaks of 7.6 at 4.5 eV and 7.8 at 7.0 eV.", "The mean index rises by 0.1989 from 656 to 486 nm, for an Abbe number of 8.9, which doesn't count, since the crystal absorbs at or near those wavelengths.", "Sunlight (AM1.5G) offers 9.3 mA/cm² above the band gap of 2.28 eV, of which a film 500 nm thick on a mirror, with no reflection at its front, absorbs 3.2 by direct transitions. With only the radiative loss of a perfect absorber with that gap, a film's efficiency would be 5.8%.", "The remaining notes are on the crystal's structure and ground state.", "Without a U, the gap in r²SCAN of a compound with moments on an open d shell can be several times too narrow."]}, "run_times": {"this_property": ["HSE06 single point with band energies, 2 runs (28 atoms, 18 k-points, spin-polarised): 63 s (bands at 1 k-point) and 82 s (bands at 7 k-points) on 16 vCPUs (AMD EPYC).", "r²SCAN single point with independent-particle optics, 2 runs (28 atoms, 72 k-points, spin-polarised): 71 s (1 k-point for the optics, 64 empty bands) and 25 min (124 empty bands) on 16 vCPUs (AMD EPYC).", "Together these used 7.6 vCPU-hours."]}}